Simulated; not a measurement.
{"formula": "Sr5PtAu", "space_group": "P2_1/m", "property": "plasma frequency and Fermi velocity", "method": {"name": "r²SCAN", "program": "The DFT code and BoltzTraP2 26.3.1", "known_error": "In our tests on 28 metals, its plasma frequencies missed the measured ones by 13% in the median and were mostly too high, most of all in the magnets Fe and FeSn, at 1.7 and 2.6 times the measured."}, "notes": ["BoltzTraP2 interpolated the bands from 2159 irreducible k-points. The sums over the Fermi surface are at 300 K, without spin–orbit coupling. The plasma frequency is Drude's, unscreened. All electrons are taken to have one mean free path λ, which isn't calculated. Correlations that make electrons heavier are left out."], "structure": {"cell": {"a": 8.583, "b": 4.531, "c": 14.069, "beta": 92.39}, "sites": [["Sr", "2e", 0.0661, 0.25, 0.1704], ["Sr", "2e", 0.3451, 0.25, 0.7798], ["Sr", "2e", 0.3568, 0.25, 0.3695], ["Sr", "2e", 0.671, 0.25, 0.9803], ["Sr", "2e", 0.8578, 0.25, 0.4291], ["Pt", "2e", 0.4396, 0.25, 0.1512], ["Au", "2e", 0.9372, 0.25, 0.6606]], "relaxed_in": "r²SCAN", "starting_structure": "a calculated one from the Alexandria database"}, "values": {"plasma_frequency_eV": 1.94, "rms_fermi_velocity_1e5_m_per_s": 2.76, "resistivity_times_mean_free_path_1e-16_ohm_m2": 39.0, "lowest_plasma_frequency_eV": 1.68, "highest_plasma_frequency_eV": 2.15, "resistivity_times_mean_free_path_along_best_axis_1e-16_ohm_m2": 32.5, "resistivity_times_mean_free_path_along_worst_axis_1e-16_ohm_m2": 50.3}, "ground_state": {"method": "r²SCAN", "program": "dft", "energy_above_hull_meV_per_atom": 48, "magnetic_order": "none"}, "notes_on_the_results": {"notes": ["The plasma frequency is 2.15 eV along b, 1.95 at 3° from the normal to the bc plane and 1.68 at 3° from c, with a root mean square of 1.94. On their own k-mesh, these sums have 0.73 states per eV and atom at the Fermi level.", "The resistivity times λ is 32.5 × 10⁻¹⁶ Ω m² along b, 38.2 at 2° from the normal to the bc plane and 50.3 at 2° from c, with a harmonic mean of 39.0."]}, "run_times": {"this_property": ["r²SCAN single point with band energies, 10 runs (14 atoms, 100 k-points): from 15 s (bands at 48 k-points) to 97 s (bands at 320 k-points) on 16 vCPUs, summing to 9.0 min.", "BoltzTraP2, band interpolation and Boltzmann transport, 5 runs (14 atoms, 8 bands): from 3 s (48 irreducible k-points) to 33 s (2,159 irreducible k-points) on 4 vCPUs (AMD EPYC), summing to 49 s.", "Together these used 2.5 vCPU-hours."]}}